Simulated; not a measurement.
{"formula": "Li2SeO4·H2O", "space_group": "P2_1", "property": "lattice thermal conductivity", "of": {"temperature_K": 300}, "method": {"name": "the phonons' Boltzmann equation with three-phonon, four-phonon and isotope scattering, and wave-like tunnelling between branches, on forces from r²SCAN", "program": "The DFT code, phono3py 4.13 and FourPhonon 1.3, with our own scripts for the force constants", "known_error": "In our tests near 300 K, some in PBEsol, crystals that were too anharmonic for this method or had imaginary modes came out at 0.3 to 4 times the measured value."}, "notes": ["The crystal is taken as perfectly ordered, and any mixing of its elements on one kind of site, as in a solid solution, would usually lower the conductivity, and greatly if their masses differ widely.", "An element's sites are numbered in the order in which the structure lists them.", "Wavevectors q are in the reciprocal axes of the conventional cell.", "The remaining notes are on the crystal's structure and ground state.", "The gap in r²SCAN is typically 20 to 30% too narrow, by our tests."], "caution": "Some of these results are doubtful; see the notes after them.", "values": {"conductivity_W_per_m_K": null}, "structure": {"cell": {"a": 5.568, "b": 4.955, "c": 8.501, "beta": 107.4}, "sites": [["Li", "2a", 0.058, 0, 0.3989], ["Li", "2a", 0.1823, 0.4905, 0.0023], ["H", "2a", 0.4462, 0.0901, 0.3113], ["H", "2a", 0.4775, 0.1834, 0.4863], ["Se", "2a", 0.2175, 0.9916, 0.7931], ["O", "2a", 0.0564, 0.8702, 0.6121], ["O", "2a", 0.1089, 0.8613, 0.9366], ["O", "2a", 0.1736, 0.3209, 0.7909], ["O", "2a", 0.4163, 1.0303, 0.4127], ["O", "2a", 0.4862, 0.4131, 0.1726]], "relaxed_in": "r²SCAN", "starting_structure": "a calculated one from the Materials Project"}, "ground_state": {"method": "r²SCAN", "program": "dft", "energy_above_hull_meV_per_atom": 6, "magnetic_order": "none"}, "notes_on_the_results": {"notes": ["The conductivity isn't settled, since the calculation gives its phonons a mean width of 36.1% of their frequencies, counting none as over 100%, which is too wide for the method, whose limit is 8%. That width may be the method's error, since the crystal has stiff bonds, with phonons up to 3649 cm⁻¹, and where such bonds swing, as in a molecular ion, this method can overstate four-phonon scattering. Without four-phonon scattering, whose calculated rates are unsure once they are so high, the mean width would be 3.9%. The fitted force constants give no imaginary phonon.", "The solution itself came to 1.49 W/(m K), as a mean over directions. That and the figures below may be far off, and count as no values. In our tests, crystals that were too anharmonic mostly came out at 0.4 to 0.9 times their measured conductivities, but CuI at 4 times. The force constants were fitted to the forces in 142 randomly displaced supercells, with Born charges found by perturbation theory with r²SCAN.", "By direction, the solution came to 1.08 W/(m K) along a, 1.57 along b and 1.87 along c, and its principal values are 1.03, 1.57 and 1.87. The lowest lies 3° from the normal to b and c.", "The heat capacity is 2.36 MJ/(m³ K). In displacements as large as classical thermal motion's, the cubic forces are 19% of the harmonic ones. The strongest bonds set that figure, which says little of a loosely held atom. Over all the modes, most of which carry little heat, the phonons' widths are on average 36.1% of their frequencies, and would be 3.9% without four-phonon scattering. Four-phonon collisions make 65% of the scattering of those that carry the heat.", "Half of the heat is carried by phonons below 41 cm⁻¹, and nine tenths below 139, in a spectrum that reaches 3649 and whose widest gap runs from 1680 to 3484. Half is carried by free paths of over 7.2 nm, in modes that hold 0.53% of the heat capacity. Half is carried by phonons that are faster than 2.3 km/s, and half by those that live longer than 2.8 ps. These medians follow whichever modes still carry the heat, so more scattering can raise them.", "By frequency, in steps of 25 cm⁻¹ from zero, the shares of the heat are 15, 54, 13, 5, 3, 1, 1, 1, 2 and 1%, with 4% above 250. By branch, counted from the lowest at each wavevector, the first 6 carry 36, 27, 18, 2, 2 and 2%, and the other 54 together 13%.", "These are the 8 modes with the largest shares of the heat on this mesh of 315 wavevectors, each with its number of equivalent wavevectors, its frequency, speed and lifetime, and their joint share: branch 3 at q = (0, 1/9, 0), ×2, 33 cm⁻¹, 4.2 km/s, 5.0 ps, 4.2%; branch 1 at q = (1/7, 0, 0), ×2, 18 cm⁻¹, 1.9 km/s, 19 ps, 4.1%; branch 1 at q = (1/7, 0, −1/5), ×2, 22 cm⁻¹, 2.2 km/s, 14 ps, 3.6%; branch 1 at q = (1/7, 1/9, 0), ×4, 27 cm⁻¹, 2.4 km/s, 6.5 ps, 3.5%; branch 1 at q = (1/7, 1/9, −1/5), ×4, 30 cm⁻¹, 2.6 km/s, 5.7 ps, 3.3%; branch 3 at q = (1/7, 0, 0), ×2, 35 cm⁻¹, 3.7 km/s, 3.2 ps, 2.5%; branch 1 at q = (0, 1/9, 0), ×2, 17 cm⁻¹, 2.3 km/s, 9.4 ps, 2.4%; branch 2 at q = (1/7, 0, −1/5), ×2, 26 cm⁻¹, 2.6 km/s, 6.3 ps, 2.4%. The modes nearest Γ also stand for the longer waves that the mesh misses, so their shares, and those of the lowest frequencies, depend on the mesh. The four-phonon rates are sampled at random, so the lifetime and share of a mode that is scattered mostly that way can be far off.", "It would be 81% higher without four-phonon scattering, the same with one isotope of each element, and the same by relaxation times. Tunnelling between modes gives 72% of it, or 1.1 W/(m K), which is left out of the shares of the heat above. Our own correction for the longest sound waves, which phono3py's mesh samples poorly, gives 5% of the conductivity. In grains of 100 nm, whose walls scatter every phonon, it is 1.45 W/(m K), or 97% as much. That includes 1.1 W/(m K) of tunnelling, which was calculated again with the walls' scattering added to the modes' widths. Of the heat in those grains, tunnelling aside, half is carried below 42 cm⁻¹ and nine tenths below 159, and the lowest three branches carry 78%. With tunnelling, the conductivity within such a grain is 1.03 W/(m K) along a, 1.54 along b and 1.82 along c. Tunnelling isn't calculated again for the mean values without four-phonon scattering and with one isotope of each element, but is held at 1.1 W/(m K).", "By the fitted force constants, the lowest optical mode at Γ is 62 cm⁻¹, with 81% of its kinetic energy on O (58% on O4 and 10% on O2); and the lowest mode of the waves that double the cell, at q = (1/2, 0, 0), is 42 cm⁻¹, moving the atoms mostly along b, with 48% of its kinetic energy on Se and 46% on O (14% on O1 and 14% on O2). A mode can be low because its atoms are heavy, so these shares needn't show which atom is held most loosely.", "At 300 K its phonons are strongly damped. Heat then also shifts their frequencies, which is left out, and can change the value by a third or more. The widths and the four-phonon share may be too high, and the conductivity too low, since the crystal has stiff bonds, with phonons up to 3649 cm⁻¹, and where such bonds swing, as in a molecular ion, this method can overstate four-phonon scattering. Hydrogen's zero-point motion is large, and its effect on the force constants is left out. In our test, r²SCAN gave LiH 1.5 times its measured conductivity, and NaH 3 times a pressed pellet's.", "A separate calculation of its harmonic spectrum, by frozen waves, found no imaginary mode at its own wavevectors."]}, "run_times": {"this_property": ["Drawing of randomly displaced supercells: 5 s on 4 vCPUs (AMD EPYC).", "r²SCAN single point, 136 runs: from 5 s (100 atoms, 3 k-points) to 20 s (100 atoms, 2×2×2 k-mesh) on 16 vCPUs (AMD EPYC), summing to 21 min.", "r²SCAN single point, 10 runs: from 12 s to 17 s (both of those: 60 atoms, 6 k-points) on 4 vCPUs (AMD EPYC), summing to 2.4 min.", "r²SCAN DFPT permittivity and Born charges with their ground state (20 atoms, 36 k-points, further k-points of its own for the field's response): 14 s on 16 vCPUs (AMD EPYC).", "phono3py and FourPhonon, phonon Boltzmann transport with three-phonon scattering and randomly sampled four-phonon processes, after a fit of force constants to given forces (20 atoms, 315 three-phonon q-points): 21 min on 16 vCPUs (AMD EPYC).", "Together these used 11 vCPU-hours."]}}